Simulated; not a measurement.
{"material": "amorphous SiO₂/largely crystalline HfO₂ with an oxide layer of 50% Mg and 50% Po, at 10.9×10¹⁴ cations/cm²", "family": "thinner and thicker dipole layers between amorphous silica and largely crystalline hafnia", "design": {"dopant": "Mg", "codopant": "Po", "share": 50, "cations": 12}, "added_cations_1e14_per_cm2": {"Mg": 5.44, "Po": 5.44}, "method": "Learned potentials made this structure. NEP89 quenched the two films, and PET-MAD relaxed them, and then, with every mass set to 25 u, melted the middle of the stack at 5000 K, held it at 3200 K for 4.5 ps, cooled it to 1400 K in 9 ps and then to 100 K, and relaxed it. r²SCAN at 500 eV (PAW, Γ point, dipole correction) then relaxed it for up to 12 steps, towards 0.12 eV/Å. Atoms tagged 0 stayed where the potentials put them, and those tagged 2 moved as one body. The undoped stacks' and crystalline oxides' values were calculated beforehand in the DFT code, with the same PAW files. A threshold shift is the vacuum step of a blank, which is the same stack with a layer of HfO₂, less this stack's. The blank's layer has as many cations as this one. What HSE06 adds to the blank is taken from a blank with eight. No cell was tested for whether bonds still join the silica to the hafnia.", "check_against_measurements": "At this dose the method failed its check. With La, Al and Y, mean shifts from the blank were 0.37 V off, where predicting no shift gives 0.29, though the three came out in the measured order. From the stack with no layer, which wasn't the check's zero, they were 0.20 V off. The measured values were interpolated or scaled from other doses, and the other elements and quantities are unchecked at this one. Measured with Mg alone, in other stacks: −0.2 V (Ritzenthaler et al., ICICDT 2015) and −0.5 V (Sato et al., VLSI Symposium 2008), both at unknown doses. No measured shift was compared for Po.", "limits": "There is no silicon channel, gate metal or fixed charge, and the layer was put at the interface by hand. The potentials have no explicit long-range electrostatics. PET-MAD's energies favour large dipoles more than r²SCAN's do, so it probably exaggerates differences between layers. The slab's free faces can set its gap. The melt's height is fixed by an assumed volume for each oxide, which the added thickness mostly repeats.", "note": "This is one small glass. Its step scatters from glass to glass by 0.6 to 1.2 V, depending on the layer, so only the mean of many is a prediction. A state's shares are as the DFT code divides it among the atoms, and another division would give other shares.", "zero_of_the_shifts": "The blank only adds HfO₂ to HfO₂, which should shift nothing, yet its vacuum step lies 0.41 ± 0.05 V from that of the stack with no layer, for an unknown cause. So the zero of these shifts is unsure by about that much, and those from the blank were mostly more negative than the measured ones.", "threshold_shift_of_all_cells_V": {"mean": -0.661, "standard_error": 0.072, "cells": 127, "mean_from_the_stack_with_no_layer": -0.252}, "r2SCAN": {"vacuum_step_hafnia_less_silica_eV": -2.279, "slab_gap_eV": 0.607, "highest_filled_state_shares": {"O": 0.94, "Si": 0.03, "Hf": 0.0, "Mg": 0.02, "Po": 0.0}, "lowest_empty_state_shares": {"O": 0.46, "Si": 0.01, "Hf": 0.01, "Mg": 0.01, "Po": 0.51}, "threshold_shift_V": 0.433, "largest_force_left_eV_per_angstrom": 0.839, "dopants": {"Mg": {"effective_coordination_number": 4.17, "oxygen_bond_angstrom": 2.008, "share_of_its_oxygens_on_Si": 0.5, "share_of_its_oxygens_on_Hf": 0.58}, "Po": {"effective_coordination_number": 3.7, "oxygen_bond_angstrom": 2.083, "share_of_its_oxygens_on_Si": 0.26, "share_of_its_oxygens_on_Hf": 0.65}}, "Si_O_Si_bridges": 41, "oxygens_on_one_Si": 14, "O_O_bonds": 0}, "structure_from_the_learned_potentials": {"cell_angstrom": [10.5, 10.5, 30.0], "elements": "O O Si O O O O Si Si O O Si O O O Si O O Si Si Si O O Si O O O Si O O Si Si O O O O O Si Si O O O Si Si O O Si O O Si O O O O O O O O O Si O Si Si O O O O Si Si O O Si O Hf O Hf O Hf Hf O O Hf Hf O O O O Hf O O O O O O O Hf O Hf O Hf O Hf O O Hf O O Hf O O O Hf O Hf O O O O O Hf O O O Hf O O O O Hf Hf O Hf Hf Hf O O O Hf O O O O O Hf Mg Po O Mg O O O Mg O Po Po O Po Mg O Po Mg O Po O O O Mg O O O O O O O", "tags": "011101000101001110010010000011001100010010101110111010100001101011110111112211121121222211222112111112122111222222221111121112121221121222211222111111111111111111111111111111", "positions_angstrom": [[2.293, 9.936, 7.184], [7.204, 9.297, 10.488], [5.084, 7.526, 11.865], [2.736, 5.458, 10.739], [10.026, 10.475, 7.389], [9.383, 7.963, 11.629], [7.614, 9.796, 6.08], [3.198, 8.731, 6.59], [0.568, 2.601, 8.657], [3.243, 0.618, 12.261], [9.346, 1.275, 5.292], [4.758, 0.087, 12.112], [1.461, 1.271, 8.665], [9.196, 4.045, 5.424], [8.342, 2.889, 11.759], [6.366, 5.952, 9.763], [10.222, 3.182, 13.586], [6.15, 9.936, 8.236], [1.002, 10.329, 8.083], [9.091, 3.941, 12.744], [3.392, 6.002, 7.466], [3.493, 7.612, 7.742], [2.134, 4.785, 13.258], [0.441, 7.893, 5.789], [5.853, 1.203, 6.274], [0.282, 7.858, 7.431], [1.754, 5.787, 7.532], [6.083, 5.442, 6.731], [7.783, 6.695, 10.181], [6.668, 7.594, 12.414], [0.398, 6.431, 8.241], [9.341, 2.633, 6.213], [6.288, 4.53, 10.383], [3.663, 3.023, 10.474], [2.081, 8.043, 5.517], [0.166, 2.857, 7.115], [4.703, 9.292, 6.108], [2.965, 4.233, 9.692], [6.062, 10.117, 6.619], [10.09, 9.16, 5.208], [5.546, 2.663, 18.155], [6.029, 2.026, 8.735], [10.348, 6.584, 11.353], [9.2, 10.286, 5.984], [0.861, 9.428, 9.405], [1.497, 3.805, 9.207], [7.724, 7.96, 11.167], [9.614, 5.577, 7.646], [7.978, 1.008, 9.91], [6.51, 0.704, 14.762], [9.856, 2.644, 9.686], [6.267, 6.156, 8.174], [5.071, 4.603, 16.035], [4.55, 5.86, 6.264], [0.371, 9.812, 14.5], [10.116, 6.56, 5.277], [7.469, 5.895, 5.958], [5.995, 3.833, 6.735], [8.076, 2.392, 7.193], [6.622, 0.186, 9.628], [5.5, 0.712, 10.784], [9.087, 5.544, 6.069], [9.079, 1.767, 10.799], [3.85, 4.76, 8.435], [4.526, 9.018, 11.909], [7.878, 0.405, 19.649], [5.198, 6.954, 10.375], [2.572, 5.954, 12.262], [6.465, 2.39, 7.217], [9.73, 5.229, 11.909], [0.27, 6.535, 9.815], [8.567, 5.038, 15.283], [7.987, 3.347, 19.042], [10.183, 7.282, 18.261], [4.584, 0.568, 22.782], [8.076, 1.83, 24.361], [2.246, 7.255, 15.414], [1.971, 5.502, 19.952], [4.079, 3.015, 15.122], [6.322, 2.981, 24.79], [4.299, 2.991, 13.125], [7.95, 2.336, 20.741], [9.822, 4.416, 23.259], [3.474, 1.739, 16.653], [4.583, 5.818, 22.777], [9.829, 0.54, 24.736], [1.073, 0.574, 22.778], [4.578, 7.078, 24.358], [0.922, 3.701, 19.399], [6.749, 7.207, 20.429], [9.832, 8.231, 24.788], [8.079, 8.546, 22.975], [4.581, 8.545, 22.97], [1.169, 1.14, 18.854], [3.325, 4.486, 18.544], [4.577, 1.83, 24.361], [6.412, 4.302, 21.17], [4.582, 0.422, 20.554], [8.789, 8.612, 18.867], [6.582, 4.086, 17.302], [6.025, 5.134, 18.869], [1.074, 1.831, 24.36], [10.196, 9.557, 21.09], [1.073, 3.298, 22.969], [1.075, 7.081, 24.355], [10.123, 5.523, 15.223], [9.84, 1.604, 20.547], [9.808, 10.446, 19.133], [6.333, 0.54, 24.733], [4.576, 3.292, 22.966], [2.826, 5.788, 24.721], [9.829, 9.668, 23.262], [8.072, 5.824, 22.778], [2.825, 4.411, 23.256], [8.073, 3.297, 22.971], [1.068, 5.821, 22.775], [2.183, 2.325, 14.454], [9.508, 0.426, 17.154], [5.206, 10.193, 18.82], [6.881, 9.028, 19.4], [3.09, 4.284, 21.124], [2.826, 8.228, 24.787], [5.967, 9.535, 21.177], [4.88, 3.603, 19.88], [9.247, 4.256, 21.142], [6.327, 5.789, 24.734], [0.388, 6.75, 20.236], [6.326, 8.23, 24.792], [1.352, 8.503, 20.648], [6.332, 9.664, 23.264], [8.084, 0.573, 22.78], [2.179, 2.726, 17.764], [7.831, 5.454, 20.215], [6.325, 4.415, 23.261], [0.507, 2.936, 16.741], [9.824, 2.982, 24.788], [2.826, 0.539, 24.729], [8.078, 7.078, 24.363], [2.825, 2.98, 24.786], [7.507, 6.071, 15.975], [3.456, 2.009, 19.661], [1.078, 8.548, 22.965], [9.823, 5.79, 24.731], [2.829, 9.664, 23.262], [0.966, 4.004, 14.858], [6.399, 7.912, 15.768], [3.061, 7.136, 20.456], [4.89, 7.244, 21.249], [10.027, 0.798, 11.632], [2.861, 9.864, 21.135], [5.738, 0.345, 13.383], [0.178, 9.644, 11.089], [1.243, 7.008, 12.163], [2.442, 2.53, 12.416], [3.306, 6.013, 16.854], [0.86, 8.958, 18.808], [0.384, 7.711, 14.749], [5.17, 0.91, 17.284], [8.999, 5.689, 18.533], [10.013, 1.028, 15.306], [5.599, 2.807, 10.422], [3.973, 6.675, 12.714], [1.336, 2.074, 20.702], [6.31, 7.942, 17.723], [5.892, 1.947, 20.755], [5.911, 2.063, 15.44], [9.675, 3.793, 18.025], [8.036, 4.625, 13.801], [6.068, 10.122, 15.929], [1.518, 6.195, 17.965], [8.101, 0.676, 14.52], [8.411, 3.799, 16.353], [9.91, 8.0, 16.428], [2.555, 4.325, 16.051]]}, "structure_after_r2SCAN": {"cell_angstrom": [10.5, 10.5, 30.0], "elements": "O O Si O O O O Si Si O O Si O O O Si O O Si Si Si O O Si O O O Si O O Si Si O O O O O Si Si O O O Si Si O O Si O O Si O O O O O O O O O Si O Si Si O O O O Si Si O O Si O Hf O Hf O Hf Hf O O Hf Hf O O O O Hf O O O O O O O Hf O Hf O Hf O Hf O O Hf O O Hf O O O Hf O Hf O O O O O Hf O O O Hf O O O O Hf Hf O Hf Hf Hf O O O Hf O O O O O Hf Mg Po O Mg O O O Mg O Po Po O Po Mg O Po Mg O Po O O O Mg O O O O O O O", "tags": "011101000101001110010010000011001100010010101110111010100001101011110111112211121121222211222112111112122111222222221111121112121221121222211222111111111111111111111111111111", "positions_angstrom": [[2.293, 9.936, 7.184], [7.166, 9.357, 10.494], [4.997, 7.574, 11.805], [2.712, 5.474, 10.742], [10.026, 10.475, 7.389], [9.311, 8.011, 11.634], [7.614, 9.796, 6.08], [3.198, 8.731, 6.59], [0.568, 2.601, 8.657], [3.176, 0.67, 12.246], [9.346, 1.275, 5.292], [4.671, 0.106, 12.045], [1.461, 1.271, 8.665], [9.196, 4.045, 5.424], [8.228, 2.971, 11.706], [6.33, 5.968, 9.76], [9.974, 3.292, 13.632], [6.15, 9.936, 8.236], [1.002, 10.329, 8.083], [8.906, 4.053, 12.706], [3.392, 6.002, 7.466], [3.493, 7.612, 7.742], [2.115, 4.847, 13.278], [0.441, 7.893, 5.789], [5.853, 1.203, 6.274], [0.282, 7.858, 7.431], [1.754, 5.787, 7.532], [6.083, 5.442, 6.731], [7.722, 6.733, 10.209], [6.561, 7.679, 12.414], [0.398, 6.431, 8.241], [9.341, 2.633, 6.213], [6.241, 4.566, 10.419], [3.645, 3.051, 10.495], [2.081, 8.043, 5.517], [0.166, 2.857, 7.115], [4.703, 9.292, 6.108], [2.952, 4.253, 9.687], [6.062, 10.117, 6.619], [10.09, 9.16, 5.208], [5.193, 2.839, 18.102], [6.029, 2.026, 8.735], [10.29, 6.634, 11.337], [9.2, 10.286, 5.984], [0.833, 9.443, 9.408], [1.491, 3.806, 9.222], [7.644, 8.012, 11.166], [9.614, 5.577, 7.646], [7.979, 1.027, 9.902], [6.384, 0.777, 14.689], [9.858, 2.68, 9.7], [6.267, 6.156, 8.174], [4.877, 4.785, 15.954], [4.55, 5.86, 6.264], [0.456, 10.035, 14.675], [10.116, 6.56, 5.277], [7.469, 5.895, 5.958], [5.995, 3.833, 6.735], [8.076, 2.392, 7.193], [6.593, 0.257, 9.594], [5.474, 0.767, 10.78], [9.087, 5.544, 6.069], [9.026, 1.848, 10.8], [3.85, 4.76, 8.435], [4.404, 9.055, 11.774], [7.468, 0.536, 19.533], [5.142, 6.968, 10.34], [2.515, 6.002, 12.247], [6.465, 2.39, 7.217], [9.659, 5.279, 11.885], [0.234, 6.552, 9.815], [8.37, 5.345, 15.138], [7.65, 3.493, 18.943], [9.797, 7.444, 18.125], [4.211, 0.725, 22.661], [7.703, 1.987, 24.24], [2.135, 7.444, 15.474], [1.512, 5.648, 19.925], [3.835, 3.156, 15.093], [5.949, 3.138, 24.669], [4.222, 3.008, 13.145], [7.55, 2.46, 20.645], [9.449, 4.572, 23.138], [3.178, 1.879, 16.627], [4.211, 5.974, 22.656], [9.456, 0.696, 24.614], [0.7, 0.73, 22.657], [4.205, 7.234, 24.237], [0.539, 3.842, 19.274], [6.395, 7.378, 20.327], [9.459, 8.387, 24.667], [7.707, 8.703, 22.854], [4.208, 8.701, 22.849], [0.813, 1.266, 18.78], [2.955, 4.617, 18.534], [4.204, 1.987, 24.24], [6.098, 4.413, 21.065], [4.191, 0.558, 20.431], [8.361, 8.785, 18.628], [6.287, 4.249, 17.351], [5.624, 5.308, 18.84], [0.701, 1.987, 24.239], [9.794, 9.725, 20.965], [0.7, 3.454, 22.848], [0.702, 7.238, 24.234], [9.952, 5.712, 15.112], [9.442, 1.766, 20.417], [9.411, 10.614, 18.976], [5.96, 0.696, 24.612], [4.203, 3.448, 22.845], [2.453, 5.945, 24.599], [9.456, 9.824, 23.141], [7.699, 5.98, 22.657], [2.452, 4.568, 23.135], [7.701, 3.453, 22.85], [0.695, 5.978, 22.654], [1.993, 2.45, 14.395], [9.163, 0.713, 17.052], [4.83, 10.324, 18.674], [6.479, 9.164, 19.263], [2.671, 4.408, 21.04], [2.453, 8.385, 24.665], [5.581, 9.683, 21.042], [4.485, 3.762, 19.846], [8.947, 4.433, 21.05], [5.954, 5.945, 24.613], [-0.051, 6.934, 20.144], [5.953, 8.386, 24.671], [0.941, 8.675, 20.537], [5.959, 9.82, 23.143], [7.711, 0.729, 22.659], [1.857, 2.826, 17.718], [7.52, 5.631, 20.197], [5.952, 4.572, 23.14], [0.184, 3.024, 16.622], [9.451, 3.138, 24.667], [2.453, 0.695, 24.608], [7.705, 7.234, 24.241], [2.452, 3.136, 24.665], [7.442, 6.634, 15.668], [3.07, 2.155, 19.59], [0.706, 8.704, 22.843], [9.45, 5.946, 24.609], [2.456, 9.82, 23.14], [0.79, 4.2, 14.732], [5.887, 7.963, 15.61], [2.648, 7.267, 20.369], [4.5, 7.413, 21.137], [9.957, 0.892, 11.679], [2.474, 10.02, 21.008], [5.61, 0.258, 13.375], [-0.107, 9.727, 10.933], [1.178, 7.021, 12.164], [2.383, 2.544, 12.346], [2.946, 6.1, 16.94], [0.459, 9.112, 18.689], [0.339, 7.986, 14.69], [4.907, 1.094, 17.204], [8.586, 5.871, 18.456], [9.876, 1.274, 15.264], [5.582, 2.843, 10.417], [3.904, 6.753, 12.713], [0.909, 2.223, 20.621], [5.742, 7.949, 17.536], [5.502, 2.08, 20.652], [5.588, 1.977, 15.463], [9.345, 3.957, 17.927], [7.836, 4.83, 13.687], [6.166, 10.078, 15.846], [1.15, 6.311, 17.916], [7.934, 1.049, 14.428], [8.068, 4.201, 16.272], [9.728, 8.164, 16.283], [2.293, 4.445, 16.07]]}, "run_times": ["melt and quench of 2 cells with the learned potential PET-MAD, 64 runs (174 atoms): 2,159 to 5,844 s each on 4 vCPUs (AMD EPYC, Intel Xeon).", "r²SCAN relaxation, 128 runs (174 atoms): 508 to 2,954 s each on 16 vCPUs (AMD EPYC, Intel Xeon).", "HSE06 single point, 4 runs (174 atoms): 959 to 1,443 s each on 16 vCPUs (AMD EPYC)."]}